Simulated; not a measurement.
{"formula": "PrSn2", "space_group": "Cmmm", "property": "electric field gradients and quadrupole couplings", "method": {"name": "r²SCAN", "program": "our DFT code", "known_error": "In our tests on 74 crystals, 83 quadrupole couplings of various elements lay typically 10% from the measured ones, and within 25% four times in five, though small ones can be far off."}, "notes": ["The gradients are for atoms at rest. Vzz is the tensor's principal value of largest size. A site's number counts its element's sites in the structure's order.", "Spin–orbit coupling is left out, which can move the gradients at and beside Sn. In our tests it moved some heavy elements' by next to nothing, and Bi's in Bi₂Se₃ by over half.", "In our tests on five metals of lanthanides with 4f in the core, each relaxed in both codes, our DFT code's and VASP's gradients at atoms other than the lanthanide and Pt differed by up to a quarter, and small ones and their asymmetries by more.", "The remaining notes are on the crystal's structure and ground state.", "Pr is calculated as trivalent, with its 4f electrons held in the core, so their moment and levels are left out. Its PAW file is pslibrary's, regenerated with an added f projector that was set by agreement with VASP.", "The ground state's values with spin–orbit coupling are our DFT code's without it, plus the changes that VASP finds in r²SCAN, since our DFT code can't add it with our PAW files that hold 4f electrons in the core."], "caution": "Some of these results are doubtful; see the notes after them.", "structure": {"cell": {"a": 4.484, "b": 16.769, "c": 4.571}, "sites": [["Pr", "4i", 0, 0.3574, 0], ["Sn", "2a", 0, 0, 0], ["Sn", "2c", 0.5, 0, 0.5], ["Sn", "4j", 0, 0.1912, 0.5]], "relaxed_in": "r²SCAN", "starting_structure": "a calculated one from the Materials Project"}, "values": {"sites": {"Pr": {"Vzz_1e21_V_per_m2": null}, "Sn1": {"Vzz_1e21_V_per_m2": 22.7, "asymmetry": 0.84, "Vzz_axis": "along c"}, "Sn2": {"Vzz_1e21_V_per_m2": 20.9, "asymmetry": 0.89, "Vzz_axis": "along a"}, "Sn3": {"Vzz_1e21_V_per_m2": 18.1, "asymmetry": 0.85, "Vzz_axis": "along b"}}}, "ground_state": {"method": "r²SCAN", "program": "our DFT code", "energy_above_hull_meV_per_atom": 0, "magnetic_order_without_4f_moments": "none"}, "notes_on_the_results": {"notes": ["In 10²¹ V/m², Vzz comes out as +3.88 (asymmetry 0.78) at Pr. That isn't given as a value, since the 4f electrons are frozen as a round shell, which leaves out their own gradient.", "By Löwdin's projections, Sn1's p orbital along the axis of Vzz holds 0.72 electrons, and the two across it 0.95 each on average; Sn2's p orbital along the axis of Vzz holds 0.72 electrons, and the two across it 0.94 each on average; Sn3's p orbital along the axis of Vzz holds 0.77 electrons, and the two across it 0.97 each on average. These counts move charge from anions to cations, so they compare only between sites with like neighbours, and to about 0.03 electron. In our tests such counts followed large changes of a gradient, but not always those of about 10%.", "Where the asymmetry is near 1, Vzz's sign and axis say little."]}, "run_times": {"this_property": ["Our DFT code, r²SCAN single point with electric field gradients (6 atoms, 2,400 k-points): 14 s on 16 vCPUs (AMD EPYC).", "Our DFT code, r²SCAN single point with electric field gradients (6 atoms, 1,050 k-points): 22 s on 4 vCPUs (AMD EPYC).", "Our DFT code, r²SCAN single point (6 atoms, 540 k-points): 23 s on 4 vCPUs (AMD EPYC).", "Together these used 6.7 vCPU-minutes."]}}